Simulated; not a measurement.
{"film": "amorphous InGaZnO₄", "defect": "one added F", "series": "Added F atoms in amorphous InGaZnO₄, from site to site", "method": "Plane-wave PAW DFT in our DFT code, at the one k-point (¼, ¼, ¼) and at the film's own fixed lattice. r²SCAN found the structures, with the middle of a smooth cutoff at 330 eV in the searches and then at 540 eV. HSE06, DD-PBE0 and HISS are single points at those structures, at 510 eV. DD-PBE0 has 1/ε∞ = 0.276 of exact exchange, by the film's calculated ε∞, and HISS is a double range-separated hybrid. An even number of electrons was relaxed without spin, and then tested for a lower magnetic state in r²SCAN, but not in the hybrids. \"HSE06, relaxed\" is no single point, but has each structure converged again in HSE06. At each charge DFT relaxed starting structures about the site. Where a first round of those gave a form of the wanted sort, with an even number of electrons, a learned potential proposed more. The lowest form of that sort was taken, which needn't be the lowest in the cell. Where hops were searched, it then settled, step by step, into any lower minimum that it reaches with its charge kept, either over less than 0.2 eV or, if that minimum is no hop away, by a way no higher than its lowest hop. The film wasn't annealed about it. Only the ion F⁻ was searched, between the film's atoms or in the place of an O that it pushes out. The first starts lay within about 3.5 Å of the chosen O, and were followed wherever they relaxed to. A formation energy has the Fermi level at the same method's conduction edge, counts F from ½F₂ at rest, and has Kumagai and Oba's correction for a charge's images. The edges are from a 2×2×2 mesh through Γ. Electrons that spread over more than a quarter of the atoms are the band's, and give no value. Atoms' charges and spins, lengths and harmonic wavenumbers are r²SCAN's, the last with all but the defect's own atoms held. A free energy adds the ideal gases, those atoms' modes and an O₂'s spin states, less the chosen O's three modes for each O of the film that those atoms include or replace, and no other change in the film's vibrations or edges. To see whether the glass itself had relaxed, each of r²SCAN's forms was undone and relaxed, which can miss a gain. A form one hop away wasn't, and may include one. It's the end of a hop that was recorded, and others may end lower. In, Ga and Zn count as bonded to O, F or N within 2.65, 2.35 and 2.5 Å, and to Cl within 0.35 more. Two anions are bonded within 2.1 Å, or 2.3 with Cl. A metal's count of O leaves out an added O₂. Its bond to O is broken or made if it passes that length by 0.15 Å on both sides. Coordinates are in Å from the middle of the defect's anions, or from the O that has most of a lone hole, as are a form's distances to the chosen site and to other forms. The film's change leaves out any atom that is added or taken out, with its bonds.", "film's_making": "The film is modelled by 8 cubic, periodic and stoichiometric cells of 168 atoms, with no surface and no hydrogen of their own. A learned potential cooled each from a melt, at 10 K/ps from 1,900 to 700 K, at no pressure. r²SCAN relaxed the cells to zero pressure, though a cube keeps a shear stress of about 1 GPa, and aged them: it put a vacancy (neutral, and +2) or a proton at each O, or a hydride beside each metal atom, relaxed, undid that and relaxed again, and kept any form that was over 0.04 eV lower with no O–O or metal–metal bond. A wider search can still find lower ones. A sputtered or ALD film isn't made so, and its structure may differ.", "known_errors": "At 30 sites of ten such defects in three compositions, r²SCAN's search was repeated with up to twice the starts and other random shakes. Of their 55 forms, 51 kept their energy within 0.05 eV. The other four differed by 0.3 to 0.5 eV (20 to 35% of r²SCAN's mean gap), two each way, so a search can miss a lower form. In cells four times as large, relaxed again in r²SCAN at the lower cutoff and with no new search, 55 formation energies moved by 0.13 eV, and 39 levels by 0.12 (root mean squares; both about 9% of that gap). Those of charged added O, of two holes and of two trapped electrons moved by up to 0.5. At the same structures, 16 r²SCAN levels differed in VASP by 0.04 eV, and 47 formation energies by 0.08 (root mean squares; 3 and 6% of that gap).", "lab_check": "No energy or level of this defect in an amorphous film was compared with a measurement, so those and their trends with composition are unchecked. In crystals, the enthalpies of making ZnF₂ and GaF₃ from their metals' oxides and F₂, with O₂ given off, were compared with measured ones, at 298 K and with r²SCAN's harmonic modes. HSE06's were 2.5% off (0.05 eV for each F; a root mean square), within our bar of 0.2 eV, r²SCAN's and DD-PBE0's 3%, and HISS's 6%. HSE06's gap of amorphous InGaZnO₄ is 21% under measured ones, and DD-PBE0's and HISS's are 8 to 9% over.", "cell": {"atoms": "In24 Ga24 Zn24 O96", "side_Å": 12.84, "film's_density_g/cm³": 5.84}, "site": "cell 5, site 152, an O that was chosen at random, apart from its cell's others", "cell's_gap_eV": {"r²SCAN": 1.36, "HSE06": 2.48, "DD-PBE0": 3.43, "HISS": 3.39, "HSE06, relaxed": 2.52}, "calculated_static_permittivity_in_the_correction": 13.1, "charges": [{"charge": "−1", "starting_structures": "54", "it_is": "a fluoride ion", "its_anions": [{"atom": "F", "its_metals_(and_how_many_O_each_has)": "Ga at 2.06 Å (4 O), Ga at 2.23 Å (4 O), In at 2.24 Å (6 O), In at 2.61 Å (6 O)", "Bader_charge_e": -0.81}], "from_the_chosen_site_Å": 4.89, "film's_change": {"furthest_move": "O by 1.03 Å", "move_over_0.5_Å": "1 O, 1 Ga, 1 Zn and 1 In", "bonds_broken": "2 In–O, 1 Ga–O and 1 Zn–O", "bonds_made": "1 In–O and 1 Ga–O"}, "atoms_within_3.5_Å_xyz": "F 0.00 0.00 0.00; Ga -0.50 -1.52 1.30; Ga 0.37 2.20 -0.02; In -1.96 0.21 -1.07; O 1.36 -1.33 1.61; O -2.26 -0.84 0.88; In 2.57 -0.46 0.00; O -1.44 2.14 -0.57; O 1.96 1.59 -0.80; O -1.29 -1.65 -1.68; O 0.35 2.06 1.80; O 1.66 -1.83 -1.33; O -0.12 0.79 -2.76; In 0.40 -1.25 -2.86", "its_own_atoms'_wavenumbers_cm⁻¹": [363, 314, 233], "formation_energy_eV": {"r²SCAN": -2.86, "HSE06": -2.76, "DD-PBE0": -3.19, "HISS": -3.32, "HSE06, relaxed": -2.79}, "of_which_the_images'_correction_in_r²SCAN_eV": 0.08, "to_add_for_a_free_energy_eV": {"against": "1 bar of F₂", "100 °C": 0.33}}], "note_on_the_runs": "A run of rough relaxations has up to four, with the time of all and the steps of the longest.", "run_times": ["rough r²SCAN relaxations of a search, in our DFT code, 17 runs (168 to 169 atoms): 52 to 1,702 s each on 4 vCPUs (AMD EPYC, Intel Xeon).", "relaxations with a learned potential, and not DFT (169 atoms): 7 s on one shared H100.", "r²SCAN relaxation and single point, in our DFT code (169 atoms): 464 s on 8 vCPUs (Intel Xeon).", "single points in HSE06, DD-PBE0, HISS, with the search for lower states, in our DFT code (169 atoms): 43 s on one H100.", "HSE06 relaxation and single point, in our DFT code (169 atoms): 24 s on one H100.", "r²SCAN force constants by finite differences, in our DFT code, 2 runs (168 to 169 atoms): 181 to 210 s each on 8 vCPUs (AMD EPYC).", "the molecule F₂ in each method, with its modes, in our DFT code (2 atoms): 120 s on 8 vCPUs (AMD EPYC).", "r²SCAN relaxation and single point, in our DFT code (168 atoms): 12 s on one H200.", "single points in HSE06, DD-PBE0, HISS, with the search for lower states, in our DFT code (168 atoms): 46 s on one H200.", "HSE06 relaxation and single point, in our DFT code (168 atoms): 19 s on one H200.", "single points in r²SCAN, HSE06, DD-PBE0, HISS, with the search for lower states, in our DFT code (168 atoms): 130 s on one H100.", "single points in HSE06, with the search for lower states, in our DFT code (168 atoms): 35 s on one H200."]}